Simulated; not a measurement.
{"formula": "MoRu3", "space_group": "P-6m2", "property": "phonon spectrum", "method": {"name": "harmonic phonons by finite displacements in r²SCAN", "program": "The DFT code for the forces and phonopy 4.13 for the interpolation, with our own scripts for the force constants and sums", "known_error": "In our tests on crystals that r²SCAN makes metals without moments, the entropy at 298 K was typically 2% from the measured one and at worst 13% too low (13 crystals), the highest optical frequency at Γ, without any longitudinal shift, typically 4% and at worst 14% (14), and the zone's boundary wasn't tested."}, "notes": ["The force constants are from frozen waves at 8 distinct wavevectors, on a superlattice that is at least 10 Å across.", "The electrons are smeared by 0.15 eV, which weakens any anomaly that comes from the Fermi surface.", "The sums over the modes are given whether or not the crystal survives to each temperature, and leave out anharmonicity, thermal expansion and the electrons' part.", "The k-points can move a metal's low modes far: in our tests a denser mesh raised one by half in one metal, and made a large imaginary one real in another.", "An instability that the Fermi surface causes between the calculated wavevectors could be missed, as could a weak one to a uniform strain.", "The Debye temperature is that of a Debye spectrum with the same mean frequency, and can lie far from the usual one, which rests on the sound waves.", "The dispersion's lines are in the reciprocal axes of the conventional cell, and run from Γ up to the wave that doubles the primitive cell. A point with * is interpolated, which is least sure for the lowest branches, and can make a real mode imaginary."], "caution": "The crystal's structure or ground state is in some doubt; see the notes after the results.", "structure": {"cell": {"a": 2.729, "c": 8.698}, "sites": [["Mo", "1a", 0, 0, 0], ["Ru", "1b", 0, 0, 0.5], ["Ru", "2h", "1/3", "2/3", 0.2559]], "relaxed_in": "r²SCAN", "starting_structure": "an ordered model of a disordered alloy, made by putting other elements into a structure from the Materials Project or the Crystallography Open Database and relaxing it with the learned potential PET-OMat"}, "values": {"has_imaginary_modes": false, "highest_frequency_cm-1": 271, "optical_frequencies_at_gamma_cm-1": [100, 100, 104, 104, 178, 178, 193, 194, 227], "frequencies_at_zone_boundary_cm-1": {"A": [57, 57, 71, 71, 120, 123, 123, 136, 175, 175, 182, 227], "L": [94, 128, 136, 137, 159, 167, 169, 196, 201, 219, 225, 270], "M": [121, 142, 143, 149, 155, 167, 179, 199, 202, 224, 233, 271]}, "dispersion_cm-1": {"(ζ, 0, 0)": {"ζ = 0": [0, 0, 0, 100, 100, 104, 104, 178, 178, 193, 194, 227], "ζ = 1/8*": [56, 58, 108, 113, 125, 130, 142, 182, 186, 192, 215, 225], "ζ = 1/4": [86, 111, 130, 152, 158, 163, 188, 193, 198, 202, 233, 241], "ζ = 3/8*": [115, 140, 146, 149, 152, 168, 193, 198, 200, 230, 238, 255], "ζ = 1/2": [121, 142, 143, 149, 155, 167, 179, 199, 202, 224, 233, 271]}, "(ζ, ζ, 0)": {"ζ = 0": [0, 0, 0, 100, 100, 104, 104, 178, 178, 193, 194, 227], "ζ = 1/6*": [89, 127, 146, 155, 155, 178, 191, 192, 212, 218, 232, 241], "ζ = 1/4": [135, 136, 155, 163, 180, 188, 192, 201, 223, 225, 228, 257], "ζ = 1/3*": [132, 138, 177, 185, 186, 198, 205, 208, 216, 217, 232, 241], "ζ = 1/2": [121, 142, 143, 149, 155, 167, 179, 199, 202, 224, 233, 271]}, "(0, 0, ζ)": {"ζ = 0": [0, 0, 0, 100, 100, 104, 104, 178, 178, 193, 194, 227], "ζ = 1/8*": [18, 18, 32, 94, 94, 110, 110, 177, 177, 186, 196, 226], "ζ = 1/4*": [34, 34, 64, 86, 86, 116, 116, 175, 176, 176, 192, 226], "ζ = 3/8*": [49, 49, 77, 77, 96, 121, 121, 156, 175, 175, 185, 226], "ζ = 1/2": [57, 57, 71, 71, 120, 123, 123, 136, 175, 175, 182, 227]}}, "density_of_states": {"bin_width_cm-1": 20, "percent_of_modes": [0, 0, 0, 2, 3, 6, 12, 13, 13, 17, 12, 16, 4, 2]}, "mean_frequency_cm-1": 176, "mean_frequency_by_element_cm-1": {"Mo": 168, "Ru": 179}, "debye_temperature_of_the_mean_frequency_K": 337, "widest_gap_cm-1": 0, "zero_point_energy_meV_per_atom": 32.7, "vibrational_free_energy_meV_per_atom": {"50 K": 33, "100 K": 30, "200 K": 14, "298 K": -13, "600 K": -139, "1000 K": -365}, "vibrational_entropy_J_per_K_mol_atoms": {"50 K": 1.8, "100 K": 8.7, "200 K": 21.8, "298 K": 30.8, "600 K": 47.7, "1000 K": 60.3}, "isochoric_heat_capacity_J_per_K_mol_atoms": {"50 K": 5.2, "100 K": 15.0, "200 K": 21.7, "298 K": 23.4, "600 K": 24.6, "1000 K": 24.8}, "isochoric_specific_heat_at_298_K_J_per_g_K": 0.235, "mean_on_site_force_constant_N_per_m": {"Mo": 178, "Ru": 200}, "rms_displacement_along_one_axis_at_298_K_Å": {"Mo": 0.065, "Ru": 0.055}, "rms_displacement_along_one_axis_at_0_K_Å": {"Mo": 0.035, "Ru": 0.032}, "rms_displacement_by_axis_at_298_K_Å": {"Mo": {"c": 0.063, "perpendicular to c": 0.067}, "Ru": {"c": 0.058, "perpendicular to c": 0.054}}}, "ground_state": {"method": "r²SCAN", "program": "dft", "energy_above_hull_meV_per_atom": 108, "magnetic_order": "none"}, "notes_on_the_results": {"notes": ["The zone's boundary is listed only where a wave doubles the cell. The softest mode there has 100% of its kinetic energy on Ru, and moves the atoms mostly perpendicular to c. Ru moves furthest.", "The spectrum has no gap wider than 6 cm⁻¹.", "The remaining notes are on the crystal's structure and ground state.", "The crystal lies 108 meV per atom above another structure of this formula, one from the Materials Project in space group P6_3/mmc."]}, "run_times": {"this_property": ["r²SCAN single point (4 atoms, 3,456 k-points): 17 s on 4 vCPUs (AMD EPYC).", "r²SCAN single point, 31 runs: from 21 s (4 atoms, 3,456 k-points) to 2.2 min (16 atoms, 864 k-points) on 16 vCPUs, summing to 40 min.", "phonopy, phonon spectrum and thermal properties from given force constants (4 atoms): 1 s on 4 vCPUs (AMD EPYC).", "phonopy, phonon density of states from given force constants (4 atoms): 2 s on 4 vCPUs (AMD EPYC).", "phonopy, phonon dispersion from given force constants (4 atoms): 1 s on 4 vCPUs (AMD EPYC).", "Together these used 11 vCPU-hours."]}}